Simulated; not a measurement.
{"formula": "V6CrCo", "space_group": "Pm-3", "property": "orbital make-up of the electronic states", "method": {"name": "r²SCAN, with Löwdin's projections of the states", "program": "our DFT code", "known_error": "In our tests on 61 crystals, our DFT code and VASP agreed within 0.05 eV on a centre and 1 point on a share nine times in ten, but another choice of orbitals often changes a share by 10 to 60% of itself, and typically moves a centre by 0.1 eV, or by 0.3 for an early metal's d and 0.7 for a metal's p."}, "notes": ["Our DFT code projects the states on free atoms' orbitals, made orthogonal by Löwdin's method, and our own script averages over energy, so counts and shares are approximate.", "A shell's centre is the mean energy of the middle 80% of its filled states, over all its element's atoms, and its marks are the means around their 10% and 90% points. Its count includes its share of the bonds, so a formally empty shell has one too.", "Energies are from the Fermi level, and states are counted down to −12 eV, or −17 for V 3d and Cr 3d. A shell may have gaps between its marks, so its centre is a mean and needn't be a level. Weight in a distant band can pull a mark far out, and the centre too.", "Densities of states are of both spins, and are converged to about 5%, except beside narrow peaks and in dips. Those at the Fermi level are averaged over about 0.1 eV, so beside a steep edge they take in its tail.", "The rest of the states lies in shells that aren't named, such as most elements' outer s, or in no orbital, as between the atoms. Most metals' empty p shells aren't projected on, so their neighbours' counts and shares take in part of that weight.", "The remaining notes are on the crystal's structure and ground state.", "r²SCAN puts the magnetic metals Cr, Fe and Co too low in energy beside many of their compounds, so one that has been made can seem unstable, most of all where that element is among its competing phases.", "r²SCAN can give a metal moments that are too large, or that the real one lacks, and can choose the wrong order."], "values": {"filled_shells": {"V 3d": {"electrons_per_atom": 4.0, "centre_eV": -1.69, "lower_mark_eV": -3.4, "upper_mark_eV": -0.5}, "Cr 3d": {"electrons_per_atom": 5.2, "centre_eV": -1.77, "lower_mark_eV": -3.3, "upper_mark_eV": -0.4}, "Co 3d": {"electrons_per_atom": 7.8, "centre_eV": -2.17, "lower_mark_eV": -3.3, "upper_mark_eV": -1.0}}, "states_at_the_fermi_level_per_eV_per_atom": 0.91, "mean_states_per_eV_per_atom_in_ranges_from_the_fermi_level": {"−1.5 to 0 eV": 1.51, "−0.3 to 0 eV": 0.89, "0 to 0.3 eV": 0.96, "0 to 1.5 eV": 1.07}, "shares_at_the_fermi_level_percent": {"V 3d": 68, "Cr 3d": 13, "Co 3d": 8, "the rest": 11}, "states_at_the_fermi_level_per_eV_per_atom_of_its_element": {"V 3d": 0.83, "Cr 3d": 0.93, "Co 3d": 0.59}}, "structure": {"cell": {"a": 4.659}, "sites": [["V", "6f", 0.2519, 0, 0.5], ["Cr", "1a", 0, 0, 0], ["Co", "1b", 0.5, 0.5, 0.5]], "relaxed_in": "r²SCAN", "starting_structure": "a calculated one from the Alexandria database"}, "ground_state": {"method": "r²SCAN", "program": "our DFT code", "energy_above_hull_meV_per_atom": 40, "magnetic_order": "antiferromagnetic"}, "notes_on_the_results": {"notes": ["Within 1.5 eV of the Fermi level the density of states, per eV and atom and averaged over about 0.1 eV, is highest (2.31) at −1.35 eV. It stays above half of that from −2.48 to −0.53 eV, which reaches beyond those 1.5 eV. Within 1.5 eV of the Fermi level it is lowest (0.84) at +0.40 eV."]}, "run_times": {"this_property": ["Our DFT code, r²SCAN single point with density of states (16 atoms, 256 k-points, 1,372-point k-mesh for the density of states, spin-polarised): 41 s on 16 vCPUs (AMD EPYC)."]}}